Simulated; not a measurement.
{"formula": "BaLaIr", "space_group": "P-3m1", "property": "Mössbauer parameters", "of": {"nucleus": "193Ir"}, "method": {"name": "r²SCAN+rVV10", "program": "dft", "known_error": "These runs use's own PAW data, which differ from the ground state's."}, "notes": ["Spin–orbit coupling is left out, which can move the gradients at and beside Ir. In our tests it moved some heavy elements' by next to nothing, and Bi's in Bi₂Se₃ by over half."], "structure": {"cell": {"a": 4.621, "c": 12.49}, "sites": [["Ba", "2c", 0, 0, 0.1837], ["La", "2d", "1/3", "2/3", 0.4054], ["Ir", "2d", "1/3", "2/3", 0.6631]], "relaxed_in": "r²SCAN+rVV10", "starting_structure": "a calculated one from the Alexandria database"}, "values": {"sites": {"Ir": {"isomer_shift_mm_per_s": 3.3, "quadrupole_splitting_mm_per_s": -2.5, "Vzz_1e21_V_per_m2": -16.2, "asymmetry": 0, "Vzz_axis": "along c"}}}, "ground_state": {"method": "r²SCAN+rVV10", "program": "dft", "energy_above_hull_meV_per_atom": 60, "magnetic_order": "none"}, "notes_on_the_results": {"notes": ["The parameters are for atoms at rest. Velocities are for the γ ray of 73 keV. The splitting has the sign of eQVzz, for the ground level's tabulated quadrupole moment Q of +751 mb (Stone, IAEA, INDC(NDS)-0833, 2021).", "By Löwdin's projections in the DFT code, Ir's d orbitals hold 8.18 electrons, and dxy + dx²−y² − (dxz + dyz)/2 − dz² is +0.01, with z along the axis of Vzz. These counts move charge from anions to cations, so they compare only between sites with like neighbours, and to about 0.03 electron. A positive imbalance makes Vzz more positive, but uneven p orbitals, which aren't counted, often outweigh it.", "The isomer shift is against Ir metal, from the density at the nucleus by a straight line that is fitted to the measured shifts of 7 sites. So few sites make the known error itself unsure, and five of them are complex ions, which we calculated in salts of our own choice."]}, "run_times": {"this_property": ["r²SCAN+rVV10 single point with electric field gradients (6 atoms, 1,944 k-points): 80 s on 4 vCPUs (Intel Xeon).", "r²SCAN+rVV10 single point with electric field gradients on a coarser k-mesh as a check (6 atoms, 960 k-points): 57 s on 4 vCPUs (Intel Xeon).", "r²SCAN+rVV10 single point (6 atoms, 432 k-points): 25 s on 4 vCPUs (AMD EPYC).", "Together these used 11 vCPU-minutes."]}}